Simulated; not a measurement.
{"formula": "NaAuThSe3", "space_group": "Cmcm", "property": "effective masses", "method": {"name": "r²SCAN+rVV10 without spin–orbit coupling or phonons, as the bare bands' conductivity masses, averaged over each edge's carriers at 300 K", "program": "The DFT code and BoltzTraP2 26.3.1", "known_error": "We have no test on the bands of thorium, whose masses depend strongly on the functional."}, "notes": ["A carrier's mass is the harmonic mean over directions.", "The distance to the next band is the least at one k-point, among the states within 0.1 eV of the edge.", "In reality an actinide's 5f bands are much changed by spin–orbit coupling and by correlation, which are left out, so the figures for any edge that is made of them are only a rough guide.", "The remaining notes are on the crystal's structure and ground state.", "The gap in r²SCAN+rVV10 is typically 20 to 30% too narrow, by our tests."], "values": {"electron_mass_mₑ": 0.27, "electron_masses_by_direction_mₑ": {"along a": 0.23, "along b": 0.26, "along c": 0.34}, "electron_density_of_states_mass_mₑ": 0.26, "effective_density_of_conduction_states_at_300_K_per_cm3": 3.3e+18, "conduction_bottom_at": "Γ", "distance_to_the_next_conduction_band_eV": 0.53, "hole_mass_mₑ": 0.87, "hole_masses_by_direction_mₑ": {"along a": 0.36, "along c": 1.5, "along b": 48}, "hole_density_of_states_mass_mₑ": 2.2, "effective_density_of_valence_states_at_300_K_per_cm3": 8.5e+19, "valence_top_at": "Γ", "distance_to_the_next_valence_band_eV": 0.1}, "structure": {"cell": {"a": 4.172, "b": 13.614, "c": 10.846}, "sites": [["Na", "4c", 0, 0.2398, 0.25], ["Au", "4c", 0, 0.5312, 0.25], ["Th", "4a", 0, 0, 0], ["Se", "4c", 0, 0.9085, 0.25], ["Se", "8f", 0, 0.3563, 0.5588]], "relaxed_in": "r²SCAN+rVV10", "starting_structure": "a calculated one from the Open Quantum Materials Database"}, "ground_state": {"method": "r²SCAN+rVV10", "program": "dft", "energy_above_hull_meV_per_atom": 64, "magnetic_order": "none"}, "run_times": {"this_property": ["r²SCAN+rVV10 single point with band energies, 6 runs (12 atoms, 48 k-points): from 11 s (bands at 42 k-points) to 41 s (bands at 246 k-points) on 16 vCPUs (Intel Xeon), summing to 2.6 min.", "BoltzTraP2, band interpolation and Boltzmann transport (12 atoms, 7 bands, 554 irreducible k-points): 12 s on 4 vCPUs (AMD EPYC).", "Together these used 42 vCPU-minutes."]}}